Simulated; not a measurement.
{"formula": "LaPt2Ge2", "space_group": "P4/nmm", "property": "phonon-limited electrical resistivity", "method": {"name": "An attempt at harmonic phonons and their coupling to the electrons by linear response in PBEsol, with spin–orbit coupling", "program": "dft", "known_error": "In our tests on 16 heavy metals it gave 0.6 to 1.3 times the measured resistivities, and typically 0.85 times."}, "notes": ["The second relaxation has no spin–orbit coupling.", "It's in PBEsol since we don't run r²SCAN's linear response with spin–orbit coupling.", "The remaining notes are on the crystal's structure and ground state.", "A real form can lie above another if it is made at high pressure or temperature. DFT can also misrank two forms, as r²SCAN puts rutile above anatase, and hcp Co above bcc."], "caution": "The crystal's structure or ground state is in some doubt; see the notes after the results.", "structure": {"origin_choice": 2, "cell": {"a": 4.424, "c": 9.946}, "sites": [["La", "2c", 0.25, 0.25, 0.2547], ["Pt", "2a", 0.75, 0.25, 0], ["Pt", "2c", 0.25, 0.25, 0.6208], ["Ge", "2b", 0.75, 0.25, 0.5], ["Ge", "2c", 0.25, 0.25, 0.8719]], "relaxed_in": "r²SCAN", "starting_structure": "a calculated one from the Materials Project"}, "values": {"resistivity_300K_microohm_cm": null}, "ground_state": {"method": "r²SCAN", "program": "dft", "energy_above_hull_meV_per_atom": 12, "magnetic_order": "none"}, "notes_on_the_results": {"notes": ["No value is given. In PBEsol it has an imaginary harmonic phonon, of 4.6i meV at q = (0.25, 0.25, 0.5) in the reciprocal axes of the cell that is given. The crystal may distort, or be held by its atoms' own motion, or the functional may be wrong. A mode this small can also come from too few k-points. In that phonon, Pt has 71% of the atoms' mean square displacement and Ge 29%. That displacement is 100% in the plane of a and b. Of the mean square motion between Pt and its nearest neighbours (Ge), 13% is along the bonds and the rest across them. For the linear response, the crystal was first relaxed again in PBEsol, where its volume is 2.1% smaller.", "The remaining notes are on the crystal's structure and ground state.", "The crystal lies 12 meV per atom above another structure of this formula, one from the Materials Project in space group P2_1/c."]}, "run_times": {"this_property": ["PBEsol single point, 2 runs (10 atoms): 5 s (75 k-points) and 15 s (486 k-points) on 4 vCPUs.", "PBEsol relaxation (10 atoms, 196 k-points, 5 steps): 14 s on 4 vCPUs (AMD EPYC).", "PBEsol+SOC DFPT electron–phonon coupling with its ground state, Boltzmann resistivity and Eliashberg equations, stopped early after an imaginary phonon (10 atoms, 216 k-points, 8-point q-mesh): 12 min on 60 vCPUs (Intel Xeon).", "Together these used 12 vCPU-hours."]}}